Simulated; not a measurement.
{"formula": "LaCuAu4Al2", "space_group": "R-3m", "property": "plasma frequency and Fermi velocity", "method": {"name": "r²SCAN", "program": "The DFT code and BoltzTraP2 26.3.1", "known_error": "In our tests on 28 metals, its plasma frequencies missed the measured ones by 13% in the median and were mostly too high, most of all in the magnets Fe and FeSn, at 1.7 and 2.6 times the measured."}, "notes": ["BoltzTraP2 interpolated the bands from 144 irreducible k-points. The sums over the Fermi surface are at 300 K, without spin–orbit coupling. The plasma frequency is Drude's, unscreened. All electrons are taken to have one mean free path λ, which isn't calculated. Correlations that make electrons heavier are left out."], "structure": {"cell": {"a": 4.382, "c": 27.347}, "sites": [["La", "3a", 0, 0, 0], ["Cu", "3b", 0, 0, 0.5], ["Au", "6c", 0, 0, 0.1342], ["Au", "6c", 0, 0, 0.4024], ["Al", "6c", 0, 0, 0.2347]], "relaxed_in": "r²SCAN", "starting_structure": "a calculated one from the Alexandria database"}, "values": {"plasma_frequency_eV": 5.19, "rms_fermi_velocity_1e5_m_per_s": 7.62, "resistivity_times_mean_free_path_1e-16_ohm_m2": 14.6, "lowest_plasma_frequency_eV": 3.21, "highest_plasma_frequency_eV": 5.94, "resistivity_times_mean_free_path_along_best_axis_1e-16_ohm_m2": 11.5, "resistivity_times_mean_free_path_along_worst_axis_1e-16_ohm_m2": 32.9}, "ground_state": {"method": "r²SCAN", "program": "dft", "energy_above_hull_meV_per_atom": 72, "magnetic_order": "none"}, "notes_on_the_results": {"notes": ["The plasma frequency is 5.94 eV in the ab plane and 3.21 along c, with a root mean square of 5.19. On their own k-mesh, these sums have 0.34 states per eV and atom at the Fermi level.", "The resistivity times λ is 11.5 × 10⁻¹⁶ Ω m² in the ab plane and 32.9 along c, with a harmonic mean of 14.6."]}, "run_times": {"this_property": ["r²SCAN single point with band energies (8 atoms, 392 k-points, bands at 66 k-points): 22 s on 4 vCPUs (Intel Xeon).", "r²SCAN single point with band energies, 2 runs (8 atoms, 392 k-points): 9 s (bands at 320 k-points) and 15 s (bands at 144 k-points) on 16 vCPUs (AMD EPYC).", "BoltzTraP2, band interpolation and Boltzmann transport, 2 runs (8 atoms, 7 bands): 11 s (66 irreducible k-points) and 11 s (144 irreducible k-points) on 4 vCPUs (AMD EPYC).", "Together these used 9.3 vCPU-minutes."]}}